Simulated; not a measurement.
{"formula": "Rb2CaEuBi2", "space_group": "P-4m2", "property": "relaxed structure and formation energy", "method": {"name": "r²SCAN+rVV10", "program": "our DFT code"}, "notes": ["A learned potential took the relaxation's first steps, and DFT finished it. No distortion of lower symmetry was looked for, except any that an order of spins or orbitals brings, so the crystal may be unstable against one.", "The values with spin–orbit coupling rest on a further run, with no atom moved and the spins started along c. All the others leave it out. In our tests on six compounds, our DFT code and VASP differed by 0.01 eV per atom on average in the coupling's effect on the formation energy.", "The hull is built from a list of measured and predicted phases of these elements, in the same method. Most of those were relaxed by a learned potential and then loosely by DFT, which in a few left the potential's cell as it was.", "Without spin–orbit coupling, which lowers free atoms of Tl, Pb, Bi and Po, the cohesive energy is too high.", "Our list of phases has no other structure of this formula, so none was compared.", "r²SCAN can make the volume of a compound of divalent Eu 5% too small.", "Its gap is called direct or indirect in the zone of the magnetic cell, which is twice as large as the crystal's primitive cell and folds its bands. r²SCAN puts europium's filled 4f states too high, so the real gap may be much wider than r²SCAN's.", "Its two gaps alone don't show whether spin–orbit coupling has inverted the bands.", "With spin–orbit coupling a gap in r²SCAN+rVV10 is usually too narrow, unless the bands are inverted, so it needn't be nearer the real one than the gap without.", "r²SCAN+rVV10 can choose the wrong magnetic order, or give one to a crystal that really has none."], "values": {"formation_energy_eV_per_atom": -0.847, "energy_above_hull_meV_per_atom": 9, "cohesive_energy_eV_per_atom": 2.74, "band_gap_eV": 0.27, "gap_is_direct": true, "least_direct_gap_eV": 0.27, "density_g_per_cm3": 4.97, "volume_Å3_per_atom": 43.52, "magnetic_order": "antiferromagnetic", "kind_of_order_is_decided_in_this_method": true, "net_moment_μB_per_formula_unit": 0.0, "formation_energy_with_spin_orbit_eV_per_atom": -0.831, "band_gap_with_spin_orbit_eV": 0.07, "dimensions_of_bonding": 3, "is_polar": false, "nearest_neighbours_Å": {"Ca–Bi": 3.27, "Eu–Bi": 3.27, "Rb–Bi": 3.72}, "neighbours": {"Rb": "5 Bi (1 at 3.72 and 4 at 4.13 Å), 2 Ca at 4.19 Å, 2 Eu at 4.19 Å and 4 Rb at 4.53 Å [1 more Bi at 4.92 Å]", "Ca": "4 Bi at 3.27 Å, 4 Eu at 3.89 Å and 4 Rb at 4.19 Å", "Eu": "4 Bi at 3.27 Å, 4 Ca at 3.89 Å and 4 Rb at 4.19 Å", "Bi": "2 Ca at 3.27 Å, 2 Eu at 3.27 Å and 5 Rb (1 at 3.72 and 4 at 4.13 Å) [1 more Rb at 4.92 Å]"}, "lowest_mixture_of_other_formulas": [{"formula": "RbCaBi", "space_group": "P4/nmm", "share_of_atoms": 0.5, "formation_energy_eV_per_atom": -0.883, "structure_is_by_analogy": true}, {"formula": "Rb3Bi", "space_group": "Fm-3m", "share_of_atoms": 0.222, "formation_energy_eV_per_atom": -0.48, "structure_is_from": "the Materials Project"}, {"formula": "Eu5Bi3", "space_group": "Pnma", "share_of_atoms": 0.148, "formation_energy_eV_per_atom": -1.081, "structure_is_by_analogy": true}, {"formula": "Eu4Bi3", "space_group": "I-43d", "share_of_atoms": 0.13, "formation_energy_eV_per_atom": -1.138, "structure_is_from": "the Materials Project"}], "energy_above_that_mixture_meV_per_atom": 9}, "structure": {"cell": {"a": 5.496, "c": 8.646}, "sites": [["Rb", "2g", 0, 0.5, 0.3653], ["Ca", "1a", 0, 0, 0], ["Eu", "1b", 0.5, 0.5, 0], ["Bi", "2g", 0, 0.5, 0.796]], "relaxed_in": "r²SCAN+rVV10", "before_relaxation": {"source": "a calculated one from the Open Quantum Materials Database", "space_group": "P-4m2", "cell": {"a": 5.421, "c": 8.795}, "sites": [["Rb", "2g", 0, 0.5, 0.3646], ["Ca", "1a", 0, 0, 0], ["Eu", "1b", 0.5, 0.5, 0], ["Bi", "2g", 0, 0.5, 0.7928]]}}, "notes_on_the_results": {"notes": ["The formation energy is relative to bcc Rb, fcc Ca, distorted bcc Eu (antiferromagnetic in r²SCAN+rVV10) and rhombohedral Bi.", "The Eu₅Bi₃ in the mixture lies 10 meV per atom below a measured form, which is in space group P6_3/mcm (COD 4002407)."], "on_the_method": {"known_error": "On compounds with a large volume per atom in our tests, it missed measured formation enthalpies by 0.06 eV per atom and volumes by 1.7% on average. Its competing phases and elements may have used any of our builds. Put on one zero, their energies agreed within 0.13 meV per atom in nine of ten, but about one magnetic run in fifty ended in another state."}}, "run_times": {"relaxation_and_ground_state": ["The learned potential PET-OMat, first guess at the structure, which DFT may not use (6 atoms): 8 s on 4 vCPUs (AMD EPYC).", "Our DFT code, r²SCAN+rVV10 single point, 9 runs (spin-polarised): from 10 s (6 atoms, 36 k-points) to 22 s (6 atoms, 256 k-points) on 4 vCPUs, summing to 2.3 min.", "Our DFT code, r²SCAN+rVV10 relaxation (6 atoms, 64 k-points, spin-polarised, 5 steps): 27 s on 4 vCPUs (AMD EPYC).", "Our DFT code, r²SCAN+rVV10 relaxation, 2 runs (spin-polarised, 2 steps): 10 s (6 atoms, 150 k-points) and 16 s (12 atoms, 75 k-points) on 16 vCPUs (AMD EPYC).", "Our DFT code, r²SCAN+rVV10 single point with band energies, 3 runs (12 atoms, spin-polarised): from 16 s (32 k-points, bands at 8 k-points) to 30 s (75 k-points, bands at 40 k-points) on 16 vCPUs (AMD EPYC), summing to 63 s.", "Our DFT code, r²SCAN+rVV10+SOC single point with band energies, 2 runs (12 atoms, 32 k-points): 24 s (bands at 8 k-points) and 42 s (with a search for the band edges over many further k-points) on 16 vCPUs (AMD EPYC).", "Together these used 53 vCPU-minutes."]}}